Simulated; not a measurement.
{"subject": "A step of wet etching: the Si–Si bond of SiH₂(OH)–SiH₂CH₃, attacked in water by peracetic acid, as an oxidant, with 3 further water molecules", "context": "The cluster is a free molecule that stands for one site of carbon-doped silicon, with no lattice to hold it. The etchant is met in mixtures of HF, H₂O₂ and acetic acid. Clusters and etchants are crossed systematically, so this needn't be a workable etch, and one step's rate isn't a film's etch rate.", "cluster_smiles": "C[SiH2:2][SiH2:1]O", "etchant_smiles": "[OH:3][O:4]C(C)=O", "numbered_atoms": "1 is the centre, 2 leaves it, and 3 or an atom like it attacks, and parts from 4. Protons on N, O, S and halogens are free to move, so the names are of the starting forms.", "total_charge": 0, "method": {"search": "A learned potential (OrbMol-v2), with a correction for the solvent that we fitted to DFT, searched at random for the complexes, intermediates and saddles, with protons passing directly or by way of the other molecules. It kept only paths on which the named etchant breaks the named bond, though a water may bind the centre too, and which leave the cluster's other bonds whole. So an attack by another of the molecules, on another bond or on a capping group may be faster. Most of that search ran on a quicker network that we taught to copy the potential, which then refined the lowest. All structures are closed shells, so no path by way of radicals, or of the solid's own electrons and holes, was searched.", "structures_and_vibrations": "B3LYP-D4 in PySCF, in a C-PCM continuum of water with SMD's radii (but at least 2 Å for metals), then converged the lowest candidates, followed each saddle downhill to both its ends by relaxations in short steps, and gave the vibrations, by differences of its forces. Its basis is def2-SVP on H to F, and def2-TZVP on heavier atoms without the main groups' f functions, with diffuse functions on N, chalcogens and halogens. Every structure, vibration and energy here is from DFT or beyond. ", "energies": "Final energies are single points by PySCF, in the def2-TZVPD basis with density fitting, in SMD's continuum of water at 25 °C, with SMD18's radii for Br and I and at least 2 Å for each metal. Elements past Kr have def2's scalar-relativistic core potentials, and there is no other relativity, no spin–orbit coupling and no counterpoise correction. The second continuum is C-PCM, with 1.2 times the van der Waals radii (1.32 Å for H, and at least 2.4 Å for metals) and no surface tensions. The values in a vacuum are on the same structures. There most ions with two or more negative charges don't bind their last electrons, which only the basis holds in. CCSD(T) is a composite estimate of its basis limit in a vacuum, with ωB97M-V's solvation energy added: Hartree–Fock in quadruple zeta, MP2's correlation extrapolated from triple and quadruple zeta (both by PySCF), and Psi4's DLPNO-CCSD(T) less its local MP2 in triple zeta, with its normal cut-offs, but for a tight one on pairs and looser ones on triples. The bases are jun-cc-pV(n+d)Z for H, B to F and Al to Cl, cc-pwCVnZ for the d block, and aug-cc-pwCVnZ less its highest diffuse shell for the heavier p block, with core potentials from Cu on. The d block's outer cores and the heavier p block's d shells are correlated, and other cores are frozen. On 14 small reactions of ours, the local approximation was 0.014 eV (0.6% of their mean size) from canonical CCSD(T) on average, and at most 0.04 eV (3%), and bound every complex a little too weakly.", "charges_and_bond_orders": "Charges, Wiberg's bond orders (both in intrinsic atomic orbitals) and frontier levels are ωB97M-V's in SMD. Atoms are numbered by their lines in that point's own structure, and angles are in degrees.", "free_energies": "A free energy adds to each method's energy the zero-point and thermal terms of a rigid rotor and harmonic oscillator, with Grimme's free-rotor entropy for soft modes, at 1 mol/L. Each state is the lowest arrangement that was found for it, with no symmetry number or entropy of conformers, so values are for one bond. Changes of conformer and of hydrogen bonds, the moves of protons away from an intermediate's centre or within the reactants' and products' complexes, and a metal's uptake of water are all taken to be fast.", "barriers_and_rates": "The barrier is the largest rise in free energy along the path, from the separate reactants, their complex, or any intermediate that is reached before that rise's top. B3LYP-D4, with estimated thermal terms, judges which minima off the path are so reached. But where such a minimum seemed deep enough to raise the barrier, and its way in lay within about 30 kJ/mol of that top, ωB97M-V at 25 °C settles it for all methods. Every method's barrier is along the path that is lowest by ωB97M-V, which needn't be its own lowest. Rates are Eyring's, with no tunnelling or recrossing. The continuum is that of pure water at 25 °C at every temperature, which is a rough stand-in for a hot or concentrated bath, and its own entropy is counted in the energy. Bringing molecules together costs a gas's entropy here, so a barrier from the separate reactants probably grows too fast with temperature, by roughly 15 kJ/mol in 100 K, and these rates give no reliable activation energy."}, "known_errors": "These calculations missed their check against measurements, in every method. On 31 measured rates of molecules in water, ωB97M-V's barriers are 13 kJ/mol (17%) off on average, which is over a hundredfold in rate. It orders 49 of 53 clearly different pairs of molecules' rates rightly, but its differences are about as far off as the measured ones are large. Against 19 etch rates of Si, Ge and their compounds, each taken as one site's barrier, it's 27 kJ/mol (30%) off, and orders only 16 of 21 clear pairs rightly, so it doesn't predict selectivities. Its 22 activation energies are 30 kJ/mol (51%) too low on average. No molecule tested an oxidation, fluoride's attack on Si, or any bond of Si or Ge but Si–O, and nothing tested HfO₂, ZrO₂, a low-k film or any III–V compound but AlN. For Si–Si and Si–H bonds, ωB97M-V's barriers are 4 kJ/mol (5%) off on average against five etch rates of silicon, in baths with no oxidant. In our oxidations by peroxides, ωB97M-V is on average 14 kJ/mol (about 12% of the barrier) above CCSD(T) at 100 highest saddles whose O–O is over 1.7 Å, by up to 49, but on average level with it at 292 shorter ones. So a barrier with a long O–O is probably too high, and its choice between two mechanisms with unlike O–O lengths is unreliable. The products' complex is the lowest oxidised form that was found, which may lie further steps beyond the last saddle. In our own tests, three new searches in place of the one, with an earlier and less thorough way of following them up, moved 102 barriers by 4 kJ/mol (6%) on average, 13 of them by over 10, and by at most 26. Converging and vibrating the structures again in a triple-zeta basis on every atom moved 21 smaller cases' barriers by 1.2 kJ/mol (1.4%) on average, and by at most 4. The forces leave out the grid's response. Adding it, on a finer grid, moved 34 structures' free energies by 0.3 kJ/mol on average (0.4% of a typical barrier), and by at most 3.", "separate_reactants": {"about": "The zero of every level is the cluster alone at 1 mol/L, and the etchant together with its waters at 1 mol/L, each in the continuum.", "cluster": {"centre": "Si3", "centre's_charge": 0.85, "centre's_neighbours": [{"atoms": "Si3–Si2", "group": "SiH₂(C), which leaves", "length_ang": 2.35, "bond_order": 0.95, "charge": 0.59}, {"atoms": "Si3–O4", "group": "OH", "length_ang": 1.674, "bond_order": 0.74, "charge": -0.92, "hydrogen_bonds_accepted": 0, "angle_from_the_leaving_atom": 112}, {"atoms": "Si3–H10", "group": "H", "length_ang": 1.485, "bond_order": 0.93, "charge": -0.16, "angle_from_the_leaving_atom": 112}, {"atoms": "Si3–H11", "group": "H", "length_ang": 1.491, "bond_order": 0.9, "charge": -0.18, "angle_from_the_leaving_atom": 110}], "highest_filled_eV": -9.554, "lowest_empty_eV": 0.855}, "etchant_with_its_waters": {"molecules": "C₂H₄O₃ + 3 H₂O", "highest_filled_eV": -11.032}}, "mechanism": "oxidation in several steps", "lowest_path_found": [{"point": "the reactants' complex", "molecules": "C₂H₄O₃ + Si₂CH₈O + 3 H₂O", "free_energy_at_25_C_kJ_per_mol": {"ωB97M-V": 18.3, "PBE0-D3(BJ)": 16.4, "r²SCAN-D4": 16.2, "LC-ωPBE-D3(BJ)": 18.2, "ωB97M-V in C-PCM": 23.1}, "energy_without_thermal_terms_by_ωB97M-V_kJ_per_mol": -37.6, "centre": "Si3", "centre's_charge": 0.83, "centre's_neighbours": [{"atoms": "Si3–Si2", "group": "SiH₂(C), which leaves", "length_ang": 2.347, "bond_order": 0.97, "charge": 0.6}, {"atoms": "Si3–O4", "group": "OH", "length_ang": 1.665, "bond_order": 0.75, "charge": -0.9, "hydrogen_bonds_accepted": 1, "angle_from_the_leaving_atom": 109}, {"atoms": "Si3–H18", "group": "H", "length_ang": 1.49, "bond_order": 0.9, "charge": -0.18, "angle_from_the_leaving_atom": 111}, {"atoms": "Si3–H19", "group": "H", "length_ang": 1.492, "bond_order": 0.91, "charge": -0.17, "angle_from_the_leaving_atom": 110}]}, {"point": "saddle 1", "what": "Between the two ends of its descents, Si3–O5 forms, H21 moves from O5 to O12 and H30 moves from O12 to O11.", "unstable_mode_per_cm": "526i", "that_mode_mostly_changes": ["O12–H30", "O11–H30"], "free_energy_at_25_C_kJ_per_mol": {"ωB97M-V": 71.1, "PBE0-D3(BJ)": 66.5, "r²SCAN-D4": 57.4, "LC-ωPBE-D3(BJ)": 69.6, "ωB97M-V in C-PCM": 82.7}, "energy_without_thermal_terms_by_ωB97M-V_kJ_per_mol": 15.7, "note": "By ωB97M-V, with the thermal terms, it lies under a neighbouring minimum, and so is no barrier from that side.", "centre": "Si3", "centre's_charge": 0.83, "centre's_neighbours": [{"atoms": "Si3–Si2", "group": "SiH₂(C), which leaves", "length_ang": 2.351, "bond_order": 0.95, "charge": 0.58}, {"atoms": "Si3–O4", "group": "OH", "length_ang": 1.788, "bond_order": 0.53, "charge": -0.91, "hydrogen_bonds_accepted": 1, "angle_from_the_leaving_atom": 97}, {"atoms": "Si3–O5", "group": "O(O)", "length_ang": 2.003, "bond_order": 0.35, "charge": -0.51, "hydrogen_bonds_accepted": 1, "angle_from_the_leaving_atom": 94}, {"atoms": "Si3–H18", "group": "H", "length_ang": 1.491, "bond_order": 0.89, "charge": -0.2, "angle_from_the_leaving_atom": 118}, {"atoms": "Si3–H19", "group": "H", "length_ang": 1.49, "bond_order": 0.88, "charge": -0.19, "angle_from_the_leaving_atom": 119}], "other_changing_bonds": [{"atoms": "O5–H21", "length_ang": 1.555, "bond_order": 0.18}, {"atoms": "O11–H30", "length_ang": 1.185, "bond_order": 0.44}, {"atoms": "O12–H21", "length_ang": 1.025, "bond_order": 0.66}, {"atoms": "O12–H30", "length_ang": 1.234, "bond_order": 0.4}]}, {"point": "intermediate 1", "what": "an adduct", "molecules": "Si₂C₃H₁₁O₄⁻ + H₃O⁺ + 2 H₂O", "free_energy_at_25_C_kJ_per_mol": {"ωB97M-V": 73.5, "PBE0-D3(BJ)": 69.8, "r²SCAN-D4": 61.1, "LC-ωPBE-D3(BJ)": 72.9, "ωB97M-V in C-PCM": 86.1}, "energy_without_thermal_terms_by_ωB97M-V_kJ_per_mol": 13.5, "centre": "Si3", "centre's_charge": 0.83, "centre's_neighbours": [{"atoms": "Si3–Si2", "group": "SiH₂(C), which leaves", "length_ang": 2.352, "bond_order": 0.95, "charge": 0.57}, {"atoms": "Si3–O4", "group": "OH", "length_ang": 1.802, "bond_order": 0.52, "charge": -0.91, "hydrogen_bonds_accepted": 1, "angle_from_the_leaving_atom": 96}, {"atoms": "Si3–O5", "group": "O(O)", "length_ang": 1.965, "bond_order": 0.38, "charge": -0.52, "hydrogen_bonds_accepted": 1, "angle_from_the_leaving_atom": 95}, {"atoms": "Si3–H18", "group": "H", "length_ang": 1.492, "bond_order": 0.89, "charge": -0.21, "angle_from_the_leaving_atom": 118}, {"atoms": "Si3–H19", "group": "H", "length_ang": 1.491, "bond_order": 0.88, "charge": -0.19, "angle_from_the_leaving_atom": 119}]}, {"point": "saddle 2", "what": "Between the two ends of its descents, H26 moves from O10 to O4 and H27 moves from O11 to O10.", "unstable_mode_per_cm": "407i", "that_mode_mostly_changes": ["O10–H27", "O11–H27"], "free_energy_at_25_C_kJ_per_mol": {"ωB97M-V": 71.0, "PBE0-D3(BJ)": 66.0, "r²SCAN-D4": 57.8, "LC-ωPBE-D3(BJ)": 69.0, "ωB97M-V in C-PCM": 81.6}, "energy_without_thermal_terms_by_ωB97M-V_kJ_per_mol": 15.9, "note": "By ωB97M-V, with the thermal terms, it lies under a neighbouring minimum, and so is no barrier from that side.", "centre": "Si3", "centre's_charge": 0.82, "centre's_neighbours": [{"atoms": "Si3–Si2", "group": "SiH₂(C), which leaves", "length_ang": 2.351, "bond_order": 0.95, "charge": 0.58}, {"atoms": "Si3–O4", "group": "OH", "length_ang": 1.807, "bond_order": 0.51, "charge": -0.89, "hydrogen_bonds_accepted": 1, "angle_from_the_leaving_atom": 99}, {"atoms": "Si3–O5", "group": "O(O)", "length_ang": 1.969, "bond_order": 0.38, "charge": -0.53, "hydrogen_bonds_accepted": 1, "angle_from_the_leaving_atom": 92}, {"atoms": "Si3–H18", "group": "H", "length_ang": 1.491, "bond_order": 0.89, "charge": -0.2, "angle_from_the_leaving_atom": 118}, {"atoms": "Si3–H19", "group": "H", "length_ang": 1.491, "bond_order": 0.88, "charge": -0.19, "angle_from_the_leaving_atom": 119}], "other_changing_bonds": [{"atoms": "O4–H26", "length_ang": 1.547, "bond_order": 0.19}, {"atoms": "O10–H26", "length_ang": 1.028, "bond_order": 0.66}, {"atoms": "O10–H27", "length_ang": 1.267, "bond_order": 0.37}, {"atoms": "O11–H27", "length_ang": 1.159, "bond_order": 0.47}]}, {"point": "intermediate 2", "what": "an adduct", "molecules": "Si₂C₃H₁₂O₄ + 3 H₂O", "free_energy_at_25_C_kJ_per_mol": {"ωB97M-V": 32.7, "PBE0-D3(BJ)": 39.1, "r²SCAN-D4": 34.3, "LC-ωPBE-D3(BJ)": 36.3, "ωB97M-V in C-PCM": 35.9}, "energy_without_thermal_terms_by_ωB97M-V_kJ_per_mol": -26.1, "centre": "Si3", "centre's_charge": 0.78, "centre's_neighbours": [{"atoms": "Si3–Si2", "group": "SiH₂(C), which leaves", "length_ang": 2.352, "bond_order": 0.96, "charge": 0.59}, {"atoms": "Si3–O4", "group": "OH₂", "length_ang": 2.229, "bond_order": 0.24, "charge": -0.73, "hydrogen_bonds_accepted": 0, "angle_from_the_leaving_atom": 83}, {"atoms": "Si3–O5", "group": "O(O)", "length_ang": 1.795, "bond_order": 0.52, "charge": -0.52, "hydrogen_bonds_accepted": 1, "angle_from_the_leaving_atom": 103}, {"atoms": "Si3–H18", "group": "H", "length_ang": 1.48, "bond_order": 0.92, "charge": -0.16, "angle_from_the_leaving_atom": 117}, {"atoms": "Si3–H19", "group": "H", "length_ang": 1.478, "bond_order": 0.91, "charge": -0.15, "angle_from_the_leaving_atom": 122}]}, {"point": "saddle 3", "what": "Between the two ends of its descents, Si2–O5 forms, Si3–O6 forms, Si3–Si2 breaks and O5–O6 breaks.", "unstable_mode_per_cm": "496i", "that_mode_mostly_changes": ["O5–O6", "Si2–O5"], "free_energy_at_25_C_kJ_per_mol": {"ωB97M-V": 74.2, "PBE0-D3(BJ)": 64.7, "r²SCAN-D4": 35.2, "LC-ωPBE-D3(BJ)": 95.0, "ωB97M-V in C-PCM": 80.5}, "energy_without_thermal_terms_by_ωB97M-V_kJ_per_mol": 21.6, "centre": "Si3", "centre's_charge": 0.92, "centre's_neighbours": [{"atoms": "Si3–Si2", "group": "SiH₂(C), which leaves", "length_ang": 2.453, "bond_order": 0.71, "charge": 0.64}, {"atoms": "Si3–O4", "group": "OH₂", "length_ang": 1.926, "bond_order": 0.39, "charge": -0.72, "hydrogen_bonds_accepted": 0, "angle_from_the_leaving_atom": 93}, {"atoms": "Si3–O5", "group": "O(O)", "length_ang": 1.731, "bond_order": 0.62, "charge": -0.57, "hydrogen_bonds_accepted": 0, "angle_from_the_leaving_atom": 69}, {"atoms": "Si3–O6", "group": "O(C)(O)", "length_ang": 2.888, "bond_order": 0.07, "charge": -0.35, "hydrogen_bonds_accepted": 0, "angle_from_the_leaving_atom": 100}, {"atoms": "Si3–H18", "group": "H", "length_ang": 1.479, "bond_order": 0.89, "charge": -0.18, "angle_from_the_leaving_atom": 130}, {"atoms": "Si3–H19", "group": "H", "length_ang": 1.482, "bond_order": 0.91, "charge": -0.17, "angle_from_the_leaving_atom": 116}], "other_changing_bonds": [{"atoms": "Si2–O5", "length_ang": 2.454, "bond_order": 0.19}, {"atoms": "O5–O6", "length_ang": 1.661, "bond_order": 0.69}]}, {"point": "the products' complex", "molecules": "Si₂CH₈O₂ + C₂H₄O₂ + 3 H₂O", "free_energy_at_25_C_kJ_per_mol": {"ωB97M-V": -536.2, "PBE0-D3(BJ)": -511.7, "r²SCAN-D4": -521.8, "LC-ωPBE-D3(BJ)": -524.3, "ωB97M-V in C-PCM": -533.3}, "energy_without_thermal_terms_by_ωB97M-V_kJ_per_mol": -601.8, "centre": "Si3", "centre's_charge": 1.38, "centre's_neighbours": [{"atoms": "Si3–Si2", "group": "SiH₂(C)(O), which leaves", "length_ang": 3.179, "bond_order": 0, "charge": 1.23}, {"atoms": "Si3–O4", "group": "OH", "length_ang": 1.646, "bond_order": 0.77, "charge": -0.91, "hydrogen_bonds_accepted": 1}, {"atoms": "Si3–O5", "group": "O(Si)", "length_ang": 1.632, "bond_order": 0.73, "charge": -1.01, "hydrogen_bonds_accepted": 0}, {"atoms": "Si3–H18", "group": "H", "length_ang": 1.479, "bond_order": 0.88, "charge": -0.2}, {"atoms": "Si3–H19", "group": "H", "length_ang": 1.479, "bond_order": 0.87, "charge": -0.2}]}], "barrier": {"at_25_C_kJ_per_mol": {"ωB97M-V": 74.2, "PBE0-D3(BJ)": 69.8, "r²SCAN-D4": 61.1, "LC-ωPBE-D3(BJ)": 95.0, "ωB97M-V in C-PCM": 86.1}, "range_over_the_methods_kJ_per_mol": 33.9, "that_range_as_percent_of_ωB97M-V's_barrier": 46, "by_ωB97M-V_it_runs": "from the separate reactants to saddle 3", "its_parts_by_ωB97M-V_kJ_per_mol": {"energy_in_a_vacuum": 34.4, "the_continuum": -12.8, "zero_point_energy": 3.5, "thermal_enthalpy": 2.6, "minus_T_times_entropy": 46.6}, "the_same_rise_by_the_structures'_B3LYP-D4_kJ_per_mol": 61.4}, "rates": [{"celsius": 25, "barrier_by_ωB97M-V_kJ_per_mol": 74.2, "log10_of_the_rate_per_second_with_1_mol_per_L_of_etchant": {"ωB97M-V": -0.2, "PBE0-D3(BJ)": 0.6, "r²SCAN-D4": 2.1, "LC-ωPBE-D3(BJ)": -3.9, "ωB97M-V in C-PCM": -2.3}, "log10_of_the_dilute_rate_constant_from_the_separate_reactants_by_ωB97M-V_L_per_mol_s": -0.2}, {"celsius": 80, "barrier_by_ωB97M-V_kJ_per_mol": 84.3, "log10_of_the_rate_per_second_with_1_mol_per_L_of_etchant": {"ωB97M-V": 0.4, "PBE0-D3(BJ)": 1.0, "r²SCAN-D4": 2.2, "LC-ωPBE-D3(BJ)": -2.6, "ωB97M-V in C-PCM": -1.5}}], "net_reaction": {"about": "That bond's reaction with the neutral reagent, between separate molecules in the continuum with no explicit water, each at 1 mol/L but for water, which is pure. The path's own products may differ from these, as by taking up water. Against eight measured equilibria, ωB97M-V's net reactions are 28 kJ/mol (109%) too favourable for the four in which HF replaces a borate's OH, and 6 (47%) off on average for the rest.", "smiles": "CC(=O)OO + C[SiH2][SiH2]O >> CC(=O)O + C[SiH2]O[SiH2]O", "free_energy_at_25_C_kJ_per_mol": {"ωB97M-V": -553.6, "PBE0-D3(BJ)": -523.7, "r²SCAN-D4": -532.3, "LC-ωPBE-D3(BJ)": -542.3, "CCSD(T)": -559.8, "ωB97M-V in C-PCM": -552.9}, "energy_without_thermal_terms_by_ωB97M-V_kJ_per_mol": -561.1}, "other_saddles_or_held_points": {"about": "These are the structures' own B3LYP-D4 energies, with no thermal terms, above the reactants' complex. None is on the paths above.", "list": [{"between": ["the products' complex", "intermediate 1"], "is_a_saddle": true, "energy_kJ_per_mol": 54.2, "changing_bonds_ang": ["Si–Si 2.41", "Si–O 2.69", "Si–O 1.80", "O–O 1.57"]}]}, "starts_in_the_search": 7994, "series": ["SiH₂(OH) bound to a substituted Si, in which what changes is the group that leaves", "SiH₂(OH)–SiH₂CH₃ with each etchant"], "structures_ang": {"the separate cluster": ["C 1.801 -0.253 -0.047", "Si 0.369 0.837 -0.577", "Si -1.688 -0.167 -0.044", "O -1.810 -0.515 1.590", "H 1.757 -1.226 -0.563", "H 1.761 -0.438 1.039", "H 2.768 0.222 -0.281", "H 0.449 2.168 0.091", "H 0.403 1.080 -2.048", "H -2.842 0.726 -0.317", "H -1.876 -1.412 -0.843", "H -1.093 -1.023 2.000"], "the reactants' complex": ["C 2.401 -1.837 1.673", "Si 2.973 -0.054 1.591", "Si 1.901 1.200 -0.080", "O 0.276 1.288 0.268", "O -1.374 -2.232 1.280", "O -0.665 -2.027 0.054", "C -1.355 -1.304 -0.854", "C -0.582 -1.172 -2.128", "O -2.457 -0.841 -0.633", "O -0.961 0.108 2.352", "O -1.193 2.783 -1.356", "O -3.249 1.247 -2.289", "H 2.533 -2.332 0.698", "H 1.336 -1.888 1.943", "H 2.979 -2.393 2.428", "H 2.758 0.622 2.903", "H 4.435 0.014 1.300", "H 2.106 0.585 -1.422", "H 2.476 2.574 -0.150", "H -0.308 1.843 -0.327", "H -0.341 0.116 3.098", "H 0.428 -1.590 -2.041", "H -0.530 -0.107 -2.396", "H -1.138 -1.699 -2.919", "H -1.208 -1.354 1.769", "H -0.498 0.588 1.617", "H -1.547 3.569 -0.914", "H -1.984 2.291 -1.694", "H -4.133 1.550 -2.033", "H -3.079 0.451 -1.737"], "saddle 1": ["C 2.733 -1.657 1.105", "Si 2.687 0.173 0.680", "Si 0.635 1.112 0.017", "O 1.263 2.718 -0.459", "O -0.450 -0.429 0.694", "O -0.260 -1.595 -0.126", "C -0.495 -2.748 0.521", "C -0.213 -3.924 -0.369", "O -0.870 -2.812 1.676", "O -1.032 3.978 -1.055", "O -2.950 2.241 -1.224", "O -2.878 0.289 0.202", "H 3.734 -1.947 1.461", "H 2.004 -1.891 1.896", "H 2.489 -2.270 0.224", "H 3.161 0.953 1.866", "H 3.693 0.450 -0.393", "H 0.110 0.753 -1.332", "H -0.230 1.747 1.050", "H 1.861 2.714 -1.222", "H -1.924 -0.013 0.424", "H -0.078 -3.627 -1.417", "H 0.709 -4.407 -0.008", "H -1.037 -4.646 -0.279", "H -1.206 4.627 -0.355", "H -0.138 3.586 -0.839", "H -2.174 2.899 -1.126", "H -2.951 1.941 -2.149", "H -3.311 0.488 1.048", "H -2.882 1.295 -0.512"], "intermediate 1": ["C 2.780 -1.655 1.085", "Si 2.682 0.171 0.649", "Si 0.589 1.053 0.040", "O 1.192 2.678 -0.456", "O -0.442 -0.470 0.732", "O -0.239 -1.638 -0.085", "C -0.459 -2.788 0.567", "C -0.179 -3.966 -0.322", "O -0.824 -2.852 1.726", "O -1.035 3.978 -1.002", "O -2.936 2.382 -1.264", "O -2.921 0.299 0.134", "H 3.794 -1.922 1.422", "H 2.073 -1.899 1.894", "H 2.529 -2.280 0.214", "H 3.175 0.968 1.816", "H 3.654 0.460 -0.452", "H 0.054 0.704 -1.309", "H -0.254 1.702 1.085", "H 1.777 2.675 -1.230", "H -2.007 -0.018 0.396", "H -0.015 -3.668 -1.365", "H 0.722 -4.471 0.059", "H -1.021 -4.671 -0.254", "H -1.204 4.595 -0.273", "H -0.148 3.540 -0.797", "H -2.106 3.035 -1.123", "H -2.941 2.099 -2.195", "H -3.399 0.443 0.966", "H -2.890 1.517 -0.659"], "saddle 2": ["C 3.074 0.181 1.839", "Si 2.525 -0.084 0.058", "Si 0.366 0.777 -0.296", "O 0.813 2.379 -1.006", "O -0.476 -0.705 0.689", "O -0.382 -1.951 -0.028", "C 0.170 -2.944 0.689", "C 0.285 -4.194 -0.135", "O 0.540 -2.824 1.841", "O -1.410 3.647 -1.256", "O -3.269 2.095 -1.142", "O -3.052 0.024 0.379", "H 3.082 1.255 2.084", "H 2.379 -0.322 2.531", "H 4.086 -0.221 2.012", "H 3.505 0.577 -0.857", "H 2.594 -1.541 -0.259", "H -0.375 0.310 -1.503", "H -0.311 1.492 0.823", "H 1.291 2.339 -1.848", "H -2.118 -0.282 0.545", "H 1.348 -4.331 -0.392", "H -0.035 -5.053 0.472", "H -0.304 -4.137 -1.059", "H -1.474 4.280 -0.522", "H -0.495 3.188 -1.173", "H -2.361 2.813 -1.175", "H -3.431 1.753 -2.038", "H -3.429 0.196 1.256", "H -3.139 1.284 -0.528"], "intermediate 2": ["C -0.710 -1.009 -1.739", "Si 0.606 0.318 -1.580", "Si 1.302 0.743 0.627", "O 2.034 2.659 -0.249", "O 0.624 -0.654 1.527", "O 1.160 -1.874 0.981", "C 0.305 -2.913 1.100", "C 0.898 -4.150 0.495", "O -0.788 -2.818 1.614", "O -0.229 4.066 -0.410", "O -2.257 2.251 -0.076", "O -2.133 0.053 1.594", "H -0.306 -2.001 -1.489", "H -1.559 -0.801 -1.071", "H -1.086 -1.046 -2.775", "H 1.815 -0.068 -2.362", "H 0.109 1.588 -2.176", "H 2.738 0.556 0.933", "H 0.551 1.644 1.525", "H 2.676 3.109 0.323", "H -2.801 -0.598 1.334", "H 0.776 -4.982 1.203", "H 0.326 -4.387 -0.416", "H 1.956 -4.019 0.237", "H -0.333 4.735 0.283", "H 1.246 3.273 -0.314", "H -0.952 3.407 -0.248", "H -2.504 1.905 -0.947", "H -1.285 -0.437 1.572", "H -2.180 1.452 0.502"], "saddle 3": ["C -0.208 0.124 -2.587", "Si 0.267 1.515 -1.425", "Si 0.390 0.821 0.925", "O 2.288 0.507 0.821", "O -1.258 0.987 0.424", "O -2.422 0.598 1.543", "C -2.876 -0.623 1.373", "C -3.956 -0.978 2.369", "O -2.491 -1.410 0.511", "O 3.911 2.445 0.066", "O 2.423 -1.712 -0.559", "O -0.133 -2.698 -0.391", "H -1.225 -0.235 -2.371", "H -0.173 0.473 -3.632", "H 0.488 -0.722 -2.482", "H 1.657 1.963 -1.747", "H -0.595 2.706 -1.644", "H 0.300 -0.534 1.513", "H 0.584 1.901 1.921", "H 2.473 -0.328 0.281", "H 2.903 1.243 0.517", "H -4.171 -0.158 3.066", "H -3.629 -1.868 2.928", "H -4.867 -1.241 1.810", "H 3.491 2.944 -0.653", "H 4.050 3.096 0.773", "H 2.594 -1.531 -1.496", "H 1.494 -2.060 -0.530", "H -0.431 -3.086 -1.227", "H -0.880 -2.135 -0.097"], "the products' complex": ["C -0.854 2.160 -1.644", "Si -0.211 2.506 0.062", "Si 2.277 0.654 0.760", "O 2.524 -0.574 -0.308", "O 0.789 1.304 0.593", "O -0.385 -1.720 2.003", "C -1.307 -0.945 1.753", "C -2.004 -0.140 2.810", "O -1.765 -0.727 0.535", "O -0.698 -1.943 -1.556", "O 1.274 -0.557 -2.790", "O 1.287 -2.884 0.178", "H -1.348 1.177 -1.690", "H -0.038 2.182 -2.383", "H -1.590 2.932 -1.924", "H -1.323 2.611 1.039", "H 0.549 3.784 0.079", "H 3.298 1.679 0.454", "H 2.396 0.145 2.144", "H 2.115 -1.469 -0.106", "H 0.695 -2.557 0.897", "H -3.088 -0.123 2.632", "H -1.779 -0.537 3.806", "H -1.641 0.899 2.745", "H -1.282 -1.231 -0.194", "H -0.065 -1.391 -2.089", "H 1.808 -0.450 -1.969", "H 1.055 0.345 -3.067", "H -1.373 -2.259 -2.176", "H 0.684 -2.870 -0.592"]}, "run_times": ["search by a learned potential (OrbMol-v2) plus a model of solvation (30 atoms): 904 s on 32 vCPUs (Intel Xeon).", "convergence of saddles, with the descents to their ends, by B3LYP-D4 in C-PCM water, in PySCF, 5 runs (30 atoms): 287 to 1,151 s each on 8 vCPUs (AMD EPYC).", "relaxation of the lowest candidates by B3LYP-D4 in C-PCM water, in PySCF, 5 runs (30 atoms): 115 to 685 s each on 8 vCPUs (AMD EPYC, Intel Xeon).", "vibrations by B3LYP-D4 in C-PCM water, in PySCF, 7 runs (30 atoms): 479 to 910 s each on 32 vCPUs (AMD EPYC, Intel Xeon).", "def2-TZVPD single points in PySCF, in four functionals in SMD water, and in ωB97M-V also in C-PCM and a vacuum, 9 runs (30 atoms): 523 to 876 s each on 8 vCPUs (AMD EPYC, Intel Xeon).", "search by a learned potential (OrbMol-v2) plus a model of solvation, 3 runs (12 to 18 atoms): 21 to 634 s each on 16 vCPUs (AMD EPYC, Intel Xeon).", "relaxation of the lowest candidates by B3LYP-D4 in C-PCM water, in PySCF, 5 runs (8 to 18 atoms): 30 to 246 s each on 4 vCPUs (AMD EPYC, Intel Xeon).", "vibrations by B3LYP-D4 in C-PCM water, in PySCF, 4 runs (8 to 13 atoms): 50 to 196 s each on 4 vCPUs (AMD EPYC).", "vibrations by B3LYP-D4 in C-PCM water, in PySCF (18 atoms): 214 s on 16 vCPUs (AMD EPYC).", "search by a learned potential (OrbMol-v2) plus a model of solvation, 2 runs (8 to 9 atoms): 22 to 279 s each on 4 vCPUs (AMD EPYC).", "def2-TZVPD single points in PySCF, in four functionals in SMD water, and in ωB97M-V also in C-PCM and a vacuum, 5 runs (8 to 18 atoms): 44 to 325 s each on 4 vCPUs (AMD EPYC)."]}